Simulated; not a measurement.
{"formula": "Ca4PuS5", "space_group": "I4/mmm", "property": "altermagnetism and spin splitting", "method": {"name": "r²SCAN", "program": "dft", "known_error": "Its classing of a given order agreed with a second analysis for all 137 antiferromagnets in our tests, so it is as sure as the calculated order and structure."}, "notes": ["These values belong to the calculated collinear order, which may well not be the real one, and another order would have others.", "The values leave out spin–orbit coupling.", "The remaining notes are on the crystal's structure and ground state.", "A partly filled 5f shell has several states in r²SCAN, and a calculation can end in one that is up to 0.1 eV per atom above the lowest, with another gap and another ranking of the magnetic orders. In our tests, r²SCAN's volumes for metals with moments on plutonium ran from 6% too small to 10% too large.", "The moments on plutonium are the spins alone, without the orbital moment, which opposes the spin and is usually as large or larger. The real moments on plutonium, and their order, may be quite different, and in many such metals they vanish. With five 5f electrons plutonium's real moment is about 1 μB at most, and with six it is zero, so a larger spin here doesn't mean a larger real moment.", "DFT can miss strong correlation in the 5f bands of plutonium, so the real states at the Fermi level may be quite different.", "r²SCAN can give a metal moments that are too large, or that the real one lacks, and can choose the wrong order."], "caution": "The crystal's structure or ground state is in some doubt; see the notes after the results.", "structure": {"cell": {"a": 4.021, "c": 28.596}, "sites": [["Ca", "4e", 0, 0, 0.2004], ["Ca", "4e", 0, 0, 0.3992], ["Pu", "2a", 0, 0, 0], ["S", "2b", 0, 0, 0.5], ["S", "4e", 0, 0, 0.1008], ["S", "4e", 0, 0, 0.2999]], "relaxed_in": "r²SCAN", "starting_structure": "a calculated one from the Alexandria database"}, "values": {"is_altermagnet": false, "largest_spin_moment_within_a_sphere_μB": 5.11}, "ground_state": {"method": "r²SCAN", "program": "dft", "energy_above_hull_meV_per_atom": 22, "magnetic_order": "antiferromagnetic", "kind_of_order_is_decided_in_this_method": false}, "notes_on_the_results": {"notes": ["In the calculated order, spins are parallel out to 14.50 Å, and opposed in all of the Pu–Pu pairs at 14.58 Å and in all at 15.65 Å. The real crystal's pattern can be another.", "It isn't an altermagnet, since a translation takes one spin's atoms to the other's, which makes the two spins' bands the same at every k-point. None of the orders that were searched is one.", "The remaining notes are on the crystal's structure and ground state.", "The magnetic order is undecided, since the lowest states are too close to rank with confidence.", "Spin–orbit coupling takes the ground state's density of states at the Fermi level from 0.17 to 0.56 per eV per atom. So large a change may come from a sharp peak, and is then unreliable."]}}